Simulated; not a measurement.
{"formula": "Sc6Mg2O", "space_group": "Fm-3m", "property": "orbital make-up of the electronic states", "method": {"name": "r²SCAN, with Löwdin's projections of the states", "program": "our DFT code", "known_error": "In our tests on 61 crystals, our DFT code and VASP agreed within 0.05 eV on a centre and 1 point on a share nine times in ten, but another choice of orbitals often changes a share by 10 to 60% of itself, and typically moves a centre by 0.1 eV, or by 0.3 for an early metal's d and 0.7 for a metal's p."}, "notes": ["Our DFT code projects the states on free atoms' orbitals, made orthogonal by Löwdin's method, and our own script averages over energy, so counts and shares are approximate.", "A shell's centre is the mean energy of the middle 80% of its filled states, over all its element's atoms, and its marks are the means around their 10% and 90% points. Its count includes its share of the bonds, so a formally empty shell has one too.", "What a shell has below the lowest energy that is counted, as in the 2s bands of N, O and F, is left out, so its count can be short.", "Energies are from the Fermi level, and states are counted down to −12 eV. A shell may have gaps between its marks, so its centre is a mean and needn't be a level. Weight in a distant band can pull a mark far out, and the centre too.", "Densities of states are of both spins, and are converged to about 5%, except beside narrow peaks and in dips. Those at the Fermi level are averaged over about 0.1 eV, so beside a steep edge they take in its tail.", "The rest of the states lies in shells that aren't named, such as most elements' outer s, or in no orbital, as between the atoms. Most metals' empty p shells aren't projected on, so their neighbours' counts and shares take in part of that weight.", "The d shell of Sc is wide enough to take in part of the neighbours' states, so its weight in the filled states and at the Fermi level can be too high."], "caution": "The crystal's structure or ground state is in some doubt; see the notes after the results.", "values": {"filled_shells": {"Sc 3d": {"electrons_per_atom": 1.9, "centre_eV": -0.95, "lower_mark_eV": -4.0, "upper_mark_eV": -0.2}, "O 2p": {"electrons_per_atom": 5.0, "centre_eV": -6.77, "lower_mark_eV": -6.9, "upper_mark_eV": -6.0}}, "states_at_the_fermi_level_per_eV_per_atom": 0.81, "mean_states_per_eV_per_atom_in_ranges_from_the_fermi_level": {"−1.5 to 0 eV": 0.88, "−0.3 to 0 eV": 0.97, "0 to 0.3 eV": 0.89, "0 to 1.5 eV": 1.19}, "shares_at_the_fermi_level_percent": {"Sc 3d": 89, "O 2p": 1, "the rest": 10}, "states_at_the_fermi_level_per_eV_per_atom_of_its_element": {"Sc 3d": 1.09, "O 2p": 0.053}}, "structure": {"cell": {"a": 9.096}, "sites": [["Sc", "24e", 0.245, 0, 0], ["Mg", "8c", 0.25, 0.25, 0.25], ["O", "4a", 0, 0, 0]], "relaxed_in": "r²SCAN", "starting_structure": "a calculated one from the Alexandria database"}, "ground_state": {"method": "r²SCAN", "program": "our DFT code", "energy_above_hull_meV_per_atom": 52, "magnetic_order": "ferromagnetic", "kind_of_order_is_decided_in_this_method": false}, "notes_on_the_results": {"notes": ["Within 1.5 eV of the Fermi level the density of states, per eV and atom and averaged over about 0.1 eV, is highest (2.06) at +1.40 eV. Within 1.5 eV of the Fermi level it is lowest (0.51) at the lower end of that range.", "The remaining notes are on the crystal's structure and ground state.", "The magnetic order is undecided, since the lowest states are too close to rank with confidence. DFT often gives a metal weak moments that the real one lacks, so this one's may not be real."]}, "run_times": {"this_property": ["Our DFT code, r²SCAN single point with density of states, 2 runs (9 atoms, 13×13×13 k-mesh for the density of states, spin-polarised): 17 s (7×7×7 k-mesh) and 25 s (10×10×10 k-mesh) on 16 vCPUs (AMD EPYC)."]}}